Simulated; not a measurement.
{"formula": "Ti3Ni2Rh2", "space_group": "C2/m", "property": "plasma frequency and Fermi velocity", "method": {"name": "r²SCAN", "program": "The DFT code and BoltzTraP2 26.3.1", "known_error": "In our tests on 28 metals, its plasma frequencies missed the measured ones by 13% in the median and were mostly too high, most of all in the magnets Fe and FeSn, at 1.7 and 2.6 times the measured."}, "notes": ["BoltzTraP2 interpolated the bands from 1640 irreducible k-points. The sums over the Fermi surface are at 300 K, without spin–orbit coupling. The plasma frequency is Drude's, unscreened. All electrons are taken to have one mean free path λ, which isn't calculated. Correlations that make electrons heavier are left out."], "structure": {"cell": {"a": 8.12, "b": 3.823, "c": 6.289, "beta": 101.82}, "sites": [["Ti", "2a", 0, 0, 0], ["Ti", "4i", 0.3998, 0, 0.3031], ["Ni", "4i", 0.1358, 0, 0.433], ["Rh", "4i", 0.3043, 0, 0.8579]], "relaxed_in": "r²SCAN", "starting_structure": "a calculated one from the Alexandria database"}, "values": {"plasma_frequency_eV": 2.8, "rms_fermi_velocity_1e5_m_per_s": 2.38, "resistivity_times_mean_free_path_1e-16_ohm_m2": 16.3, "lowest_plasma_frequency_eV": 2.46, "highest_plasma_frequency_eV": 3.21, "resistivity_times_mean_free_path_along_best_axis_1e-16_ohm_m2": 12.9, "resistivity_times_mean_free_path_along_worst_axis_1e-16_ohm_m2": 20.2}, "ground_state": {"method": "r²SCAN", "program": "dft", "energy_above_hull_meV_per_atom": 84, "magnetic_order": "none"}, "notes_on_the_results": {"notes": ["The plasma frequency is 3.21 eV at 2° from [101], 2.69 along b and 2.46 at 13° from [10−1], with a root mean square of 2.80. On their own k-mesh, these sums have 0.73 states per eV and atom at the Fermi level.", "The resistivity times λ is 12.9 × 10⁻¹⁶ Ω m² at 4° from [101], 17.4 along b and 20.2 at 10° from [10−1], with a harmonic mean of 16.3."]}, "run_times": {"this_property": ["r²SCAN single point with band energies, 6 runs (7 atoms, 480 k-points): from 6 s (bands at 218 k-points) to 25 s (bands at 820 k-points) on 16 vCPUs (Intel Xeon), summing to 94 s.", "BoltzTraP2, band interpolation and Boltzmann transport, 3 runs (7 atoms, 5 bands): from 3 s (218 irreducible k-points) to 13 s (1,640 irreducible k-points) on 4 vCPUs (AMD EPYC), summing to 20 s.", "Together these used 26 vCPU-minutes."]}}